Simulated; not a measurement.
{"defect": "a vacancy of O", "passivant": "S", "place": "0.3 Å into the Si₀.₇₅Ge₀.₂₅ from interface 1, strained Si₀.₇₅Ge₀.₂₅(001) under SiO₂", "stack": "SiO₂ on strained Si₀.₇₅Ge₀.₂₅(001)", "series": ["the passivants of one O vacancy (at O208, a vacancy of O) in a stack of SiO₂ on strained Si₀.₇₅Ge₀.₂₅(001), by the passivant", "S, at the vacancy that O208 leaves in a stack of SiO₂ on Si(001) (model 3), and in stacks of the same bonding, by the channel's share of Ge"], "model": "The clean cell has 208 atoms and is 10.9 × 10.9 Å in the plane. It repeats 18 Å of Si₀.₇₅Ge₀.₂₅ and 12 Å of amorphous SiO₂, with no vacuum. In the plane the Si₀.₇₅Ge₀.₂₅ has r²SCAN's lattice constant of Si (a = 5.444 Å). The alloy is ordered, but its atoms that bond to the film's anions are all Si, and so are those that bear H. Its band edges are those of a 16-atom cell of another order, which in r²SCAN lay within 0.06 eV (about 10% of the gap) of the mean of six random 64-atom ones. The film is one small, fully bonded network of about 2.2 g/cm³, which stands in for the glass. The channel's atoms with one, two and three bonds to O number 2, 5 and 2 at interface 1, and 2, 5 and 0 at interface 2. The cell has the bonds of a model of SiO₂ on Si(001). That is one of 48 networks that were annealed by switching bonds under a model of springs, with six H atoms on chosen sorts of site. The learned potential PET-MAD relaxed the lowest, and r²SCAN chose among eight for a low energy, a clean gap, a small field in the channel and a usual density. The cell was aged until 47 anneals and pushes with PET-MAD proposed nothing that r²SCAN put 0.01 eV lower. r²SCAN then relaxed its atoms and its period. A real interface has many local structures, and this is only one. The disorder of so small a cell leaves a built-in field of about 0.5 V/nm in the film, in HSE06, which shifts its levels with depth. The alloy's order has two planes of pure Si and two of half Ge in turn, which a trend with depth will follow. The three planes beside interface 2 have no Ge.", "method": "Plane-wave PAW DFT in our DFT code, with waves that fade out about a cutoff of 510 eV and end at 561, the one k-point (¼, ¼, ¼) and 0.01 eV of Gaussian smearing. The meta-GGA r²SCAN and the screened hybrid HSE06 each relaxed all the atoms, at a fixed lattice. The learned potential PET-MAD, which knows no charge, relaxed 46 starts of the bare defect and 46 with the passivant, and proposed their forms. Rough neutral single points, and then the relaxed states' orbitals, suggested which charges could be stable with the Fermi level between about -1.6 and 2.5 eV on HSE06's scale below. No charge past ±4 was tried, nor past ±2 in a cell that differs from the clean one only by an O atom or an added H. r²SCAN relaxed the likeliest forms, and any that were built by rule, with the charge +2, +1 or 0 when bare and 0 with the passivant. In each charge that the bare defect or the passivated one held, it also relaxed any new form among the lowest two that another learned potential found from those forms and 32 or more distortions. For the bare and the passivated defect that search had two rounds, whose starts and forms are counted together, repeats included. The second had more and other distortions, and handed up to twice as many forms to r²SCAN. HSE06 relaxed the lowest of them, and further starts. Each charge's lowest state was then solved again with a free spin and a search for lower electronic states. A charge counts only if it stays at the defect, and its periodic images are removed by this study's own solution of Komsa and Pasquarello's model for layered dielectrics. The single points are only of the charges that HSE06 holds. So small a cell can't show a shallow level. A layer's band edges are calculated apart, in the same functional on a k-mesh, and lined up by the potential at its inner atoms. They are the bulk material's, and lack a thin layer's confinement, though a monolayer's are those of the lone sheet. A crystal's have r²SCAN's shift from spin–orbit coupling, which nothing else has, and a glass's lie in the tails of its bands. No energy has vibrations or temperature.", "known_errors": "Against 10 measured activation energies of H₂'s reaction with dangling bonds and of the H's loss, with zero-point terms, HSE06 was 0.35 eV off on average (16% of their size). That missed our marks, but beat predicting no change between like cases. The others' mean misses were: HISS 0.36 eV (17%), r²SCAN 0.39 eV (18%). At the Si and Ge of a channel, its barriers counted from H₂ in the gas were on average 0.33 eV too low (21%), and its energies to free an H atom 0.48 eV too high (18%). Some of the measured barriers count from H₂ dissolved in the oxide, which could move that first error by 0.1 eV (6%) either way. Those are all in Si, SiGe, SiC or SiO₂, and no other material's, passivant's or step's energy was checked. r²SCAN's anharmonic X–H stretches were on average 2.6% from 12 measured ones, some of them on free surfaces. That failed our check, as it did no better between like cases than predicting no change. Against 10 measured levels of dangling bonds at Si and SiC under SiO₂, HSE06 was 0.58 eV off on average (28% of the gap). That failed our check, as it did no better between like cases than predicting no change. On Si its +1/0 levels were on average 0.31 eV too low (28%), and its 0/−1 levels 0.13 eV too high (12%). On SiC those of a C adatom over a second-layer C, which may not be the measured centre, were 2.01 eV too high (62%). Against 46 measured levels of main-group defects in bulk crystals, placed in the middle of such stacks' channels, HSE06 gave a value for 43, and was 0.13 eV off on average (7% of the gap). That missed our marks, but beat predicting no change between like cases. Against 24 measured levels of transition metals placed likewise, HSE06 was 0.18 eV off on average (13% of the gap). That passed our check. Against 9 measured levels in insulators, which are less surely assigned, HSE06 gave a value for 7, and was 0.54 eV off on average (8% of the insulator's calculated gap), mostly too low. That missed our marks, but beat predicting no change between like cases. Against 36 measured valence offsets at insulators, HSE06 was 0.73 eV off on average (36% of their size), mostly too low. That missed our marks, but beat predicting no change between like cases. HSE06's isotropic hyperfine couplings were a median of 22% from 9 measured ones. That missed our marks, but beat predicting no change between like cases. A 4×4 k-mesh moved r²SCAN's formation energies of seven defects by up to 0.03 eV (about 1%) in a stack on Si that is 12 Å wide, and a Si vacancy's by 0.18 eV (about 5%) in one of 11 Å. The search for forms had one round unless the method says two, and it can miss a lower one, above all in a glass. After one round, a harder search put some charge over 0.1 eV lower in r²SCAN in 18 of 70 random defects, by 0.55 eV on average (19% of those formation energies) and up to 1.3. After two, a third round did so in 8 of 50 others, by 0.47 eV on average (23% of those formation energies) and up to 1.0. A state with fewer than two unpaired electrons had our DFT code's light search for lower electronic states, and its standard one lowered none of 180 such states. In 139 defects, VASP's r²SCAN levels on the same structures differed by 0.02 eV on average (0.8% of the first layer's HSE06 gap). In 73 cases drawn at random, a wider search from another seed found a passivated form over 0.1 eV lower in r²SCAN for 21, by up to 3.44 eV (74% of its binding energy). In 69 cases, VASP's r²SCAN binding energy on the same structures differed by 0.03 eV on average (0.5%).", "notes": ["Bare: Other charges were tried only in r²SCAN, which gave none that HSE06 took up. This cell can't show a shallow level.", "With the passivant: No other charge was run, as no form had an orbital at the defect that could take one in that range. This cell can't show a shallow level.", "With the passivant: The defect may have further levels in its own layer's wider gap, since a charge whose orbital lies in the bands of Si₀.₇₅Ge₀.₂₅ can't be kept on it here."], "conventions": "Edges, levels and orbitals count from each functional's own valence edge of Si₀.₇₅Ge₀.₂₅, where that layer comes nearest to the bare defect. A built-in field makes that edge vary with depth, which moves any energy that changes the charge. A binding energy is what it takes to remove the passivant, and a reaction energy is negative where passivation gives energy off. A solid element has its r²SCAN structure, a dense k-mesh, and no spin unless it's Cr, Mn, Fe, Co or Ni. An energy at an edge or at mid-gap has the Fermi level there in Si₀.₇₅Ge₀.₂₅, and each defect in its lowest held charge. Atoms keep their numbers in the clean stack, added ones follow those, and z runs across the layers. Each near atom is at its periodic image nearest the defect, so a bond may cross the cell's edge. An IAO charge is an atom's charge in our DFT code's intrinsic atomic orbitals.", "band_edges_eV": {"HSE06": {"Si₀.₇₅Ge₀.₂₅": {"valence": 0.0, "conduction": 0.91}, "amorphous SiO₂": {"valence": -3.75, "conduction": 3.72}}, "HISS": {"Si₀.₇₅Ge₀.₂₅": {"valence": 0.0, "conduction": 1.17}, "amorphous SiO₂": {"valence": -4.27, "conduction": 4.27}}, "TASK": {"Si₀.₇₅Ge₀.₂₅": {"valence": 0.0, "conduction": 0.84}, "amorphous SiO₂": {"valence": -3.57, "conduction": 4.93}}, "r²SCAN": {"Si₀.₇₅Ge₀.₂₅": {"valence": 0.0, "conduction": 0.57}, "amorphous SiO₂": {"valence": -3.15, "conduction": 3.21}}, "G₀W₀ from HSE06, in the bulk crystal, on HSE06's scale, with no like correction to the defect's levels": {"known_error": "G₀W₀'s edges aren't shown to be better than the hybrids'. It has no vertex terms or vibrations, its gap of Si is 1.41 eV, or 26% over the 1.12 measured at room temperature, and a start from r²SCAN made seven crystals' gaps 6 to 15% narrower.", "Si₀.₇₅Ge₀.₂₅": {"valence": -0.55, "conduction": 0.63}}}, "binding_energy_eV": {"against a free S atom": {"with both in charge 0": {"HSE06": 4.69, "HISS": 4.84, "r²SCAN": 4.89}, "at the valence edge": {"HSE06": 4.69, "HISS": 4.84, "r²SCAN": 4.89}, "at mid-gap": {"HSE06": 4.69, "HISS": 4.84, "r²SCAN": 4.89}, "at the conduction edge": {"HSE06": 4.69, "HISS": 4.84, "r²SCAN": 4.89}}}, "reaction_energy_at_mid-gap_eV": {"exchanging atoms with orthorhombic S₈": {"HSE06": -1.84, "HISS": -2.15, "r²SCAN": -1.94}, "from H₂S, giving off H₂": {"HSE06": -1.42, "HISS": -1.65, "r²SCAN": -1.66}}, "effect on the gap of Si₀.₇₅Ge₀.₂₅": {"bare, it is neutral across the gap; with the passivant, it is neutral across the gap": ["HSE06", "HISS", "r²SCAN"]}, "lowest_held_charges_as_the_Fermi_level_rises_through_that_gap": {"bare": {"HSE06": ["0"], "HISS": ["0"], "TASK": ["0"], "r²SCAN": ["0"]}, "passivated": {"HSE06": ["0"], "HISS": ["0"], "r²SCAN": ["0"]}}, "charge_transition_levels_eV": {"bare": "No deep level was found.", "passivated": "No deep level was found."}, "agreement_of_the_functionals": {"spread_of_the_binding_energy_at_mid-gap": "0.20 eV, or 4% of HSE06's binding energy", "all_give_the_reaction_with_the_elements_one_sign": true, "all_give_one_effect_on_the_gap": true}, "bare_at_mid-gap_in_HSE06": [{"charge": "0", "net_spin_moment_mu_B": 0, "atoms": [{"atom": "Si99", "bonds_angstrom": {"O190": 1.657, "Si92": 2.364, "Ge91": 2.4, "Si98": 2.597}, "bond_angles_degrees": [99.2, 102.8, 105.1, 107.9, 111.4, 128.0], "iao_charge": 0.58, "iao_charge_in_the_clean_stack": 1.11}, {"atom": "Si98", "bonds_angstrom": {"O203": 1.659, "Ge95": 2.323, "Si90": 2.325, "Si99": 2.597}, "bond_angles_degrees": [97.2, 101.6, 107.9, 109.1, 111.8, 129.1], "iao_charge": 0.58, "iao_charge_in_the_clean_stack": 1.08}], "distances_across_the_defect_angstrom": {"Si99–Si98": 2.6}, "new_bonds_angstrom": {"Si98–Si99": 2.6}, "largest_move_of_a_host_atom_angstrom": {"within 5 Å": 0.28, "beyond": 0.21}, "included_correction_for_periodic_images_eV": 0.0}], "passivated_in_HSE06": [{"charge": "0", "net_spin_moment_mu_B": 0, "atoms": [{"atom": "S209", "bonds_angstrom": {"Si99": 2.12, "Si98": 2.131}, "bond_angles_degrees": [107.7], "iao_charge": -0.37}], "new_bonds_angstrom": {"Si98–S209": 2.13, "Si99–S209": 2.12}, "largest_move_of_a_host_atom_angstrom": {"within 5 Å": 0.49, "beyond": 0.31}, "included_correction_for_periodic_images_eV": 0.0, "near_atoms_angstrom": {"S209": [0.0, 0.0, 0.0], "Si99": [-1.32, 1.12, -1.22], "Si98": [1.31, -1.08, -1.29], "O190": [-2.1, 1.94, -0.05], "O203": [2.26, -1.87, -0.24], "O200": [1.84, 2.03, 1.55], "O108": [-0.7, -2.98, -0.92], "Si90": [-0.02, -2.59, -2.41], "O166": [-1.42, -0.5, 3.36], "Si92": [-0.2, 2.61, -2.63], "Ge95": [2.75, 0.21, -2.5], "Ge91": [-2.84, -0.13, -2.53], "Si105": [2.33, 3.03, 0.34], "O157": [0.22, -2.51, 2.95], "O183": [0.06, 1.78, 3.46], "Si131": [-3.38, 2.22, 0.87], "Si117": [1.59, 2.2, 3.14]}}], "higher_forms_with_the_passivant": {"charge 0": {"HSE06": [{"eV_higher": 0.18, "net_spin_moment_mu_B": 0, "new_bonds_angstrom": {"Si90–Ge95": 2.61, "Si98–O108": 1.63, "Si98–S209": 2.12, "Si99–S209": 2.13}, "broken_bonds_angstrom": {"Si90–O108": 3.27, "Ge95–Si98": 3.41}}], "r²SCAN": [{"eV_higher": 0.12, "net_spin_moment_mu_B": 0, "new_bonds_angstrom": {"Si90–Ge95": 2.62, "Si98–O108": 1.64, "Si98–S209": 2.13, "Si99–S209": 2.13}, "broken_bonds_angstrom": {"Si90–O108": 3.27, "Ge95–Si98": 3.43}}, {"eV_higher": 0.83, "net_spin_moment_mu_B": 0, "new_bonds_angstrom": {"Si90–Si97": 2.36, "Si98–O108": 1.62, "Si98–S209": 2.12, "Si99–S209": 2.15}, "broken_bonds_angstrom": {"Si90–Si98": 2.95, "Si97–O108": 3.4}}, {"eV_higher": 1.42, "net_spin_moment_mu_B": 0, "new_bonds_angstrom": {"Si92–O190": 1.65, "Si98–S209": 2.17, "Si99–Si131": 2.35, "Si99–S209": 2.13}, "broken_bonds_angstrom": {"Si92–Si99": 3.11, "Si131–O190": 3.07}}]}}, "binding_energy_in_a_second_code_eV": {"about": "r²SCAN single points on the same structures, against a free S atom, with both cells in charge 0 and no correction for their images.", "VASP 6.6.1": 4.88, "our DFT code": 4.89}, "run_times": ["r²SCAN relaxation in our DFT code, 12 runs (207 to 208 atoms): 37 to 390 s each on 16 vCPUs (AMD EPYC, Intel Xeon).", "search of the defect's forms with the learned potential PET-MAD, 4 runs (207 to 208 atoms): 142 to 320 s each on 16 vCPUs (AMD EPYC, Intel Xeon).", "r²SCAN single point with a search for lower states in our DFT code, 2 runs (207 to 208 atoms): 97 to 102 s each on 16 vCPUs (AMD EPYC).", "r²SCAN rough single points on the proposed forms in our DFT code, 8 runs (207 to 208 atoms): 44 to 215 s each on 16 vCPUs (AMD EPYC, AMD EPYC 9755, Intel Xeon).", "relaxations with a learned potential, and not DFT, 4 runs (207 to 208 atoms): 4 to 8 s each on one shared H100.", "HSE06 relaxation in our DFT code (208 atoms): 221 s on 16 vCPUs (AMD EPYC).", "HSE06 single point with a search for lower states in our DFT code, 2 runs (208 atoms): 31 to 34 s each on one H100.", "HSE06 relaxation in our DFT code (207 atoms): 17 s on one H200.", "HSE06 single point with a search for lower states in our DFT code (207 atoms): 34 s on one H200.", "HISS single point with a search for lower states in our DFT code, 2 runs (207 to 208 atoms): 49 to 58 s each on one H200.", "TASK single point with a search for lower states in our DFT code, 2 runs (207 to 208 atoms): 91 to 122 s each on 16 vCPUs (AMD EPYC, Intel Xeon).", "r²SCAN relaxation in our DFT code, 9 runs (208 atoms): 10 to 22 s each on one H100.", "r²SCAN single point with a search for lower states in our DFT code (208 atoms): 11 s on one H100.", "HSE06 relaxation in our DFT code, 2 runs (208 atoms): 15 to 16 s each on one H100.", "HISS single point with a search for lower states in our DFT code (208 atoms): 45 s on one H100."]}